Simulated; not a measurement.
{"material": "amorphous Si₅₂Al₂₈Ge₂₀ oxide", "nominal_atomic_percent": {"Al": 9.79, "Ge": 6.99, "O": 65.03, "Si": 18.18}, "how_its_cells_were_made": "The learned potential PET-MAD-S 1.6 cooled 6 melts of about 101 atoms (starting temperature 4200 to 4400 K) at 92 to 97 K/ps, with its pressure corrected to DFT's, to 45% of their starting temperature, and then to 300 K in a few ps. VASP, in r²SCAN+rVV10 without spin, then relaxed each glass's atoms and volume at 0 K. Springs kept the hot anions from pairing. So fast a quench leaves more disorder than a real glass has, and the composition may really crystallise or unmix.", "cell": "Number 4 of 6. One cell's values scatter about the glass's.", "atoms_in_the_cell": {"Al": 10, "Ge": 7, "O": 65, "Si": 18}, "structure": {"method": "A learned potential's quench, last relaxed in r²SCAN+rVV10 by our DFT code.", "cubic_cell_side_angstrom": 11.152, "positions_angstrom": {"Al": [[7.07, 3.57, 2.18], [7.43, 6.87, 2.23], [10.58, 8.92, 4.21], [3.87, 4.26, 2.72], [8.09, 9.76, 3.34], [7.69, 0.55, 8.32], [8.31, 9.41, 9.82], [3.44, 3.59, 7.57], [9.59, 5.37, 1.67], [5.72, 10.82, 2.67]], "Ge": [[10.85, 10.92, 8.78], [3.28, 7.17, 4.19], [6.35, 4.9, 8.3], [0.36, 3.09, 2.71], [5.74, 9.46, 7.59], [2.09, 5.2, 6.05], [9.68, 0.03, 5.66]], "O": [[10.11, 2.25, 2.21], [4.26, 9.96, 2.59], [5.61, 3.88, 3.16], [8.96, 8.33, 8.64], [6.88, 1.71, 9.27], [9.13, 7.11, 1.45], [8.93, 3.13, 9.77], [3.26, 11.01, 9.7], [1.59, 10.81, 2.47], [7.46, 7.95, 3.74], [10.72, 7.19, 4.4], [5.3, 10.89, 6.67], [2.55, 2.09, 10.93], [3.0, 2.14, 8.35], [7.89, 5.16, 2.15], [10.7, 0.02, 7.05], [6.56, 10.57, 4.29], [3.07, 3.82, 5.87], [6.56, 4.26, 9.89], [4.82, 9.44, 0.02], [9.64, 1.54, 4.82], [3.96, 4.08, 1.0], [0.87, 6.81, 9.4], [6.82, 6.6, 8.38], [9.09, 5.0, 4.88], [2.59, 6.84, 5.77], [5.66, 1.79, 5.12], [7.14, 8.41, 10.64], [9.87, 9.12, 2.62], [6.93, 10.14, 8.68], [2.14, 5.0, 7.86], [0.34, 9.37, 9.21], [7.79, 0.51, 6.48], [2.7, 11.0, 4.56], [0.99, 2.0, 3.94], [7.47, 4.23, 7.05], [0.82, 0.94, 9.35], [5.56, 1.35, 2.53], [4.76, 4.6, 7.86], [9.01, 5.82, 9.53], [5.95, 7.3, 1.48], [11.09, 4.35, 8.99], [0.48, 4.9, 5.49], [2.54, 8.56, 10.38], [8.57, 0.21, 2.83], [0.27, 8.08, 0.5], [1.55, 3.65, 1.64], [4.9, 7.75, 4.41], [7.25, 2.76, 0.67], [6.76, 6.08, 5.34], [2.14, 4.68, 10.4], [9.34, 9.56, 0.1], [4.41, 8.91, 8.54], [9.14, 11.08, 9.19], [0.13, 10.57, 4.59], [9.08, 9.63, 5.0], [3.13, 5.7, 3.32], [3.53, 2.72, 3.52], [8.96, 6.42, 6.92], [10.27, 4.64, 0.32], [7.88, 2.74, 3.43], [10.76, 4.85, 3.02], [6.82, 9.73, 1.81], [2.31, 8.48, 3.56], [6.52, 8.5, 6.35]], "Si": [[2.83, 10.0, 3.22], [9.97, 8.53, 1.09], [9.79, 4.47, 9.94], [2.42, 1.25, 9.54], [6.33, 0.39, 5.6], [8.06, 5.38, 6.06], [6.39, 7.61, 5.01], [2.59, 3.59, 0.36], [1.29, 0.41, 3.93], [7.37, 2.9, 10.24], [6.12, 8.69, 0.65], [8.45, 6.86, 8.42], [5.07, 2.34, 3.69], [0.98, 8.23, 10.17], [9.0, 1.65, 3.3], [1.25, 5.26, 9.21], [10.55, 5.61, 4.54], [3.77, 9.5, 9.95]]}}, "density": {"method": "The volume that VASP's r²SCAN+rVV10 gave after the learned potential's quench.", "known_error": "It was 4% from the measured density (root mean square) in 45 oxide glasses and dense films.", "g_per_cm3": 2.78}, "thermal_conductivity": {"method": "Calculated by the harmonic theory of Allen and Feldman, in r²SCAN+rVV10 without spin, by our plane-wave PAW DFT code. That relaxed the cell's atoms again at its volume, to 0.003 eV/Å, and found its force constants by perturbation theory, at 500 eV and Γ. They were interpolated to 4×4×4 wavevectors, with the long-ranged forces of the Born charges. A mode's diffusivity sums its couplings to the others by the heat flux, and we gave that sum's delta function a Gaussian's standard deviation of 1.4 meV, which is four spacings of the lower half of the modes. The modes have Bose–Einstein statistics, and the structure is frozen at every temperature. Anharmonicity, the long free paths of sound waves, any electrons' heat and a film's interfaces are left out.", "known_error": "It usually reads low, and it failed its check on films. For about 55 bulk oxide glasses at room temperature, it gave a median 0.8 of the measured value, and 0.65 to 1.1 for eight in ten. About a quarter of those were measured as diffusivities, which we multiplied by our own heat capacities. For 19 oxide and nitride films the median was 0.8 too, but that range was 0.5 to 1.6, and it predicted the changes between one laboratory's films no better than assuming none. In–Zn and In–Ga–Zn oxides read 0.45 to 0.75, and no oxide of Hf or Zr could be checked. Other temperatures are nearly unchecked, and the cold values can be much lower still, as Si₃N₄'s was at 100 K.", "at_300_k_w_per_m_k": 0.811, "along_x_y_and_z_at_300_k_w_per_m_k": [0.819, 0.847, 0.769], "by_temperature_w_per_m_k": {"100 K": 0.425, "150 K": 0.579, "200 K": 0.683, "250 K": 0.757, "300 K": 0.811, "400 K": 0.885, "500 K": 0.931, "600 K": 0.96}}, "dielectric_response": {"method": "Perturbation theory in r²SCAN+rVV10 by our DFT code, on a shifted 2×2×2 mesh, with the ions' part from the harmonic modes at Γ. One soft mode can dominate that part in a cell.", "known_error": "These weren't themselves checked against measurements. In 356 oxide cells both constants were a median 2% above those of a method in VASP, whose static constant erred by about 25% against measured oxides. That one was 1.6 to 1.8 times too high for five of nine films with much La or Zr, and only 0.4 to 0.6 of the four highest measured constants, those of Nb₂O₅, SrTa₂O₆, LaLuO₃ and a bismuth borate.", "electronic_dielectric_constant": 2.42, "static_dielectric_constant": 5.36, "mean_born_charges_e": {"Al": 2.71, "Ge": 3.27, "O": -1.65, "Si": 3.18}}, "run_times": ["r²SCAN+rVV10 relaxation, perturbation theory with a field and Allen–Feldman sums in our DFT code (100 atoms): 450 s on 16 vCPUs (AMD EPYC)."]}